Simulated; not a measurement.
{"formula": "ThNBr", "space_group": "P4/nmm", "property": "lattice thermal conductivity", "of": {"temperature_K": 300}, "method": {"name": "the phonons' Boltzmann equation with three-phonon, four-phonon and isotope scattering, and wave-like tunnelling between branches, on forces from r²SCAN+rVV10", "program": "Our DFT code, phono3py 4.13 and FourPhonon 1.3, with our own scripts for the force constants", "known_error": "In our test of r²SCAN near 300 K on 44 crystals that are bonded in three dimensions, it lay typically 13% above single crystals' measured values and 50% above polycrystals', and one in ten was off by a factor of 2."}, "notes": ["The crystal is taken as perfectly ordered, and any mixing of its elements on one kind of site, as in a solid solution, would usually lower the conductivity, and greatly if their masses differ widely.", "The conductivity is a mean over directions, for the perfect lattice as it is at 0 K, whether or not that survives to this temperature.", "The force constants were fitted to the forces in 108 randomly displaced supercells, with Born charges found by perturbation theory in our DFT code with r²SCAN.", "The strongest bonds set the cubic forces' share, which says little of a loosely held atom.", "The carriers' medians are weighted by the heat that each mode carries, and that of the free path needn't be the product of the other two. These medians follow whichever modes still carry the heat, so more scattering can raise them.", "The carriers' speed along a direction is only its part that way, and the figures that name no direction are of the mean.", "Branches are counted from the lowest at each wavevector.", "The phonons' mesh has 2,025 wavevectors, and a listed mode's share of the heat is that of all its equivalent wavevectors together. The modes nearest Γ also stand for the longer waves that the mesh misses, so their shares, and those of the lowest frequencies, depend on the mesh.", "Tunnelling between branches is in the conductivity, and is left out of the shares of the heat and of the medians.", "The grains' walls are taken to scatter every phonon. The values by axis within one grain have the bulk crystal's tunnelling.", "Wavevectors q are in the reciprocal axes of the conventional cell.", "The vibrations are calculated without spin–orbit coupling, which can shift them with such heavy atoms.", "The remaining notes are on the crystal's structure and ground state.", "The gap in r²SCAN+rVV10 is typically 20 to 30% too narrow, by our tests."], "caution": "The crystal's structure or ground state is in some doubt; see the notes after the results.", "values": {"conductivity_W_per_m_K": 8.0, "conductivity_by_axis_W_per_m_K": {"a": 11, "b": 11, "c": 1.5}, "isotopically_pure_conductivity_W_per_m_K": 8.1, "conductivity_in_100_nm_grains_W_per_m_K": 6.1, "conductivity_by_axis_within_one_100_nm_grain_W_per_m_K": {"a": 8.6, "b": 8.6, "c": 1.2}, "frequency_below_which_heat_is_carried_in_100_nm_grains_cm-1": {"50%": 87, "90%": 441}, "percent_of_heat_by_the_lowest_three_branches_in_100_nm_grains": 50, "lattice_thermal_diffusivity_mm2_per_s": 4.7, "isochoric_heat_capacity_MJ_per_m3_K": 1.69, "heat_carriers": {"median_free_path_nm": 23, "median_speed_km_per_s": 2.4, "median_lifetime_ps": 11, "percent_of_heat_capacity_that_carries_half_the_heat": 6.7}, "heat_carriers_along_the_best_direction": {"median_speed_km_per_s": 2.0, "median_lifetime_ps": 11, "percent_of_heat_capacity_that_carries_half_the_heat": 4.3}, "heat_carriers_along_the_worst_direction": {"median_speed_km_per_s": 1.1, "median_lifetime_ps": 12, "percent_of_heat_capacity_that_carries_half_the_heat": 1.4}, "frequency_below_which_heat_is_carried_cm-1": {"50%": 72, "90%": 425}, "percent_of_heat_by_frequency_cm-1": {"0 to 50": 29, "50 to 100": 34, "100 to 150": 12, "150 to 200": 3, "200 to 250": 0, "250 to 300": 0, "300 to 350": 0, "350 to 400": 7, "400 to 450": 8, "450 to 500": 3, "over 500": 3}, "percent_of_heat_by_branch": {"1": 20, "2": 21, "3": 18, "4": 2, "5": 3, "6": 3, "7 to 18": 33}, "modes_that_carry_the_most_heat": [{"branch": 3, "at": "q = (1/15, 0, 0)", "equivalent_wavevectors": 4, "frequency_cm-1": 25, "speed_km_per_s": 4.4, "lifetime_ps": 120, "percent_of_heat": 3.6}, {"branch": 2, "at": "q = (1/15, 1/15, 0)", "equivalent_wavevectors": 4, "frequency_cm-1": 20, "speed_km_per_s": 2.6, "lifetime_ps": 210, "percent_of_heat": 1.8}, {"branch": 3, "at": "q = (1/15, 0, 1/9)", "equivalent_wavevectors": 8, "frequency_cm-1": 28, "speed_km_per_s": 4.1, "lifetime_ps": 28, "percent_of_heat": 1.2}, {"branch": 2, "at": "q = (1/15, 0, 0)", "equivalent_wavevectors": 4, "frequency_cm-1": 17, "speed_km_per_s": 3.1, "lifetime_ps": 64, "percent_of_heat": 1.0}, {"branch": 2, "at": "q = (2/15, 1/15, 1/9)", "equivalent_wavevectors": 16, "frequency_cm-1": 35, "speed_km_per_s": 2.7, "lifetime_ps": 33, "percent_of_heat": 0.9}, {"branch": 2, "at": "q = (1/15, 0, 1/9)", "equivalent_wavevectors": 8, "frequency_cm-1": 20, "speed_km_per_s": 2.9, "lifetime_ps": 35, "percent_of_heat": 0.7}, {"branch": 2, "at": "q = (1/15, 1/15, 1/9)", "equivalent_wavevectors": 8, "frequency_cm-1": 23, "speed_km_per_s": 2.5, "lifetime_ps": 51, "percent_of_heat": 0.7}, {"branch": 2, "at": "q = (2/15, 1/15, 0)", "equivalent_wavevectors": 8, "frequency_cm-1": 34, "speed_km_per_s": 2.8, "lifetime_ps": 47, "percent_of_heat": 0.7}], "heat_capacity_weighted_anharmonic_linewidth_percent_of_frequency": 0.92, "cubic_forces_at_classical_thermal_displacements_percent_of_harmonic": 11, "four_phonon_percent_of_heat_carrying_phonons_scattering": 10, "tunnelling_percent_of_conductivity": 1}, "structure": {"origin_choice": 2, "cell": {"a": 4.093, "c": 7.585}, "sites": [["Th", "2c", 0.25, 0.25, 0.1514], ["N", "2a", 0.75, 0.25, 0], ["Br", "2c", 0.25, 0.25, 0.6334]], "relaxed_in": "r²SCAN+rVV10", "starting_structure": "a calculated one from the Materials Project"}, "ground_state": {"method": "r²SCAN+rVV10", "program": "our DFT code", "energy_above_hull_meV_per_atom": 0, "magnetic_order": "none"}, "repeats": [{"of": "the phonons' Boltzmann equation", "report": ["Lattice thermal conductivity at 300 K: 8.11 W/(m K), as a mean over directions. phono3py solved the phonons' Boltzmann equation with three-phonon and isotope scattering, and FourPhonon's rates of four-phonon scattering. The force constants were fitted to the forces of VASP's r²SCAN+rVV10 in 108 randomly displaced supercells, with Born charges found by perturbation theory in our DFT code with r²SCAN. VASP repeated the displaced supercells, on our DFT code's structure, and its restoring forces differ by 1.2%. The whole fit was made again, to its forces alone.", "It is 11.4 in the plane of a and b, and 1.55 along c.", "The heat capacity is 1.69 MJ/(m³ K). In displacements as large as classical thermal motion's, the cubic forces are 11% of the harmonic ones. The strongest bonds set that figure, which says little of a loosely held atom. Over all the modes, most of which carry little heat, the phonons' widths are on average 0.9% of their frequencies. Four-phonon collisions make 9% of the scattering of those that carry the heat.", "Half of the heat is carried by phonons below 71 cm⁻¹, and nine tenths below 428, in a spectrum that reaches 669 and whose widest gap runs from 194 to 355. Half is carried by free paths of over 23 nm, in modes that hold 6.5% of the heat capacity. Half is carried by phonons that are faster than 2.4 km/s, and half by those that live longer than 11 ps. These medians follow whichever modes still carry the heat, so more scattering can raise them. Those figures are of the mean over directions. In the worst one, half of the heat is carried by modes that hold 1.4% of the heat capacity, and the carriers' velocities have a median component that way of 1.1 km/s, and their lifetimes a median of 12 ps. In the best, those are 4.2%, 2.0 km/s and 11 ps.", "It would be 13% higher without four-phonon scattering, 1% higher with one isotope of each element, and 3% lower by relaxation times, which treat every collision as resisting the flow. Tunnelling between modes gives 1% of it, or 0.10 W/(m K), which is left out of the shares of the heat above. Our own correction for the longest sound waves, which phono3py's mesh samples poorly, gives 5% of it. In grains of 100 nm, whose walls scatter every phonon, it is 6.18 W/(m K), or 76% as much.", "Any Born charges are our DFT code's, and the same programs solved the Boltzmann equation for both."], "run_times": {"this_calculation": ["phono3py and FourPhonon, phonon Boltzmann transport with three-phonon scattering and randomly sampled four-phonon processes, after a fit of force constants to given forces (6 atoms, 2,025 three-phonon q-points): 3.9 min on 16 vCPUs (Intel Xeon)."]}}], "notes_on_the_results": {"notes": ["The conductivity would be 14% higher without four-phonon scattering, and 3% lower in the relaxation-time approximation.", "Our own correction for the longest sound waves, which phono3py's mesh samples poorly, gives 5% of the conductivity.", "By the fitted force constants, the lowest optical mode at Γ is 79 cm⁻¹, moving the atoms mostly perpendicular to c, with 75% of its kinetic energy on Br and 25% on Th; and the lowest mode of the waves that double the cell, at Z, is 32 cm⁻¹, moving the atoms mostly perpendicular to c, with 91% of its kinetic energy on Th. Under 40 cm⁻¹ the fit can be off by tens of cm⁻¹, and can hide a weak instability.", "A separate calculation of its harmonic spectrum, by frozen waves, found no imaginary mode at its own wavevectors.", "The remaining notes are on the crystal's structure and ground state.", "The crystal's strongest bonds, judged by their lengths, formed layers before its relaxation, and now form a three-dimensional network."]}, "run_times": {"this_property": ["Our DFT code, r²SCAN+rVV10 single point, 110 runs: from 11 s (18 atoms, 12 k-points) to 32 s (30 atoms, 2×2×2 k-mesh) on 4 vCPUs (AMD EPYC), summing to 38 min.", "Our DFT code, r²SCAN+rVV10 single point, 2 runs (30 atoms, 10 k-points): 9 to 13 s each on 16 vCPUs (AMD EPYC).", "Our DFT code, r²SCAN DFPT permittivity and Born charges with their ground state (6 atoms, 64 k-points, further k-points of its own for the field's response): 13 s on 4 vCPUs (AMD EPYC).", "phono3py and FourPhonon, phonon Boltzmann transport with three-phonon scattering and randomly sampled four-phonon processes, after a fit of force constants to given forces (6 atoms, 2,025 three-phonon q-points): 3.7 min on 16 vCPUs (AMD EPYC)."]}}